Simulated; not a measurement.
{"formula": "SnBiAs", "space_group": "C2/m", "property": "optical response and colour of a metal", "method": {"name": "r²SCAN+rVV10", "program": "dft", "known_error": "In our tests on 21 metals, its reflectance near 633 nm missed the measured one by 4 percentage points in the median, but by 19 to 28 in copper, TiN and AuAl₂, and in an earlier test by 38 in VN."}, "notes": ["The spectrum is that of independent particles, without local fields or spin–orbit coupling. The free electrons' damping isn't calculated, but taken as 0.1 eV. The transitions between bands are smeared by 0.1 eV, and their lifetimes, which would smooth peaks and dips, are left out.", "A reflectance is a flat surface's at normal incidence, and the colour is that of its mirror reflection in daylight. They and ε are means over polarisations. The film is free-standing and has that mean ε, and the sunlight is AM1.5G. The sphere is far smaller than the wavelength, and a value for a range is a mean over photon energy.", "Local fields would change ε most for light polarised perpendicular to its layers.", "The lowest plasmon is taken as the first energy at which ε₁ rises through zero with an ε₂ under 2, or under 5 if that zero is sharp. The strongest peak of energy loss can lie far higher. Over 8 eV ε₁ often grazes zero, so the plasmon can be many eV wide, and another zero could have counted. Its energy hasn't been tested against measurement."], "values": {"unscreened_plasma_energy_of_free_electrons_eV": 4.5, "least_unscreened_plasma_energy_over_polarisations_eV": 3.99, "polarisation_of_plasmon_and_onset": "in the direction in which the crystal conducts best", "lowest_plasmon_eV": 15.28, "interband_onset_eV": null, "reflectance_percent": {"450 nm": 58, "550 nm": 54, "633 nm": 52, "650 nm": 52}, "permittivity_at_633_nm": {"ε1": 7.3, "ε2": 23}, "interband_ε2": {"0.5 eV": 43, "0.75 eV": 39, "1 eV": 28, "1.25 eV": 16, "1.5 eV": 15, "2 eV": 22, "3 eV": 20, "5 eV": 8.2}, "colour_CIELAB": {"L*": 78, "a*": 0, "b*": -4, "C*": 4}, "sunlight_absorbed_by_an_opaque_piece_percent": 44, "daylight_through_a_10_nm_film_percent": 18, "width_of_hyperbolic_range_eV": 0.0, "absorption_of_a_small_sphere_in_water_um2_per_um3": {"400 to 700 nm": 10, "700 to 1350 nm": 6.0}, "mean_interband_ε2_from_800_to_2500_nm": 28}, "structure": {"cell": {"a": 7.031, "b": 4.023, "c": 12.209, "beta": 85.85}, "sites": [["Sn", "4i", 0.1817, 0, 0.4014], ["Bi", "4i", 0.1522, 0, 0.0813], ["As", "4i", 0.5271, 0, 0.2905]], "relaxed_in": "r²SCAN+rVV10", "starting_structure": "a calculated one from the Alexandria database"}, "ground_state": {"method": "r²SCAN+rVV10", "program": "dft", "energy_above_hull_meV_per_atom": 95, "magnetic_order": "none"}, "notes_on_the_results": {"notes": ["The free electrons' plasma energy is 4.50 eV (5.0 along b, 4.4 at 34° from c and 4.0 at 30° from a). The plasmon is given for light polarised in the direction in which the crystal conducts best. That polarisation's ε₁ first rises through zero at 1.40 eV, but with an ε₂ of 15 that is too damped to count as a plasmon. The lowest zero that is sharp, or has little loss, is the plasmon at 15.28 eV.", "Up to 8 eV, the mean ε₂ of the transitions between bands has local peaks of 43 at 0.5 eV and 25 at 2.5 eV. For light polarised in the direction in which the crystal conducts best, the ε₂ of the transitions between bands is already over 1 at 0.3 eV, the lowest energy that is looked at, so no onset is given. A clear window, in which it stays under 1 just above the plasmon, is looked for only where the plasmon lies under 5 eV.", "At 633 nm, by axis, ε is 0.38 + 24i along b, 8.4 + 16i at 7° from a and 13 + 29i nearly perpendicular to the ab plane. Depending on the polarisation, the reflectance runs from 44 to 56%, a contrast of 12 points.", "Between 0.5 and 5 eV, a small sphere of it in water absorbs with its most prominent peak at 1.35 eV, where its cross-section for each volume is 8.8 μm² per μm³ and ε is −4.3 + 15i for the polarisation that absorbs most. By 5 eV that cross-section has risen further, to 64. The sphere's plasmon needs ε₁ near −3.5 and a small ε₂.", "From 2.23 eV to 3.42 eV, ε₁ is negative for one polarisation and positive for another, and that is the widest of several such stretches. But to count as hyperbolic it has to be larger in size than ε₂ in both, and no such range is 0.05 eV wide. Within that stretch it comes nearest at 2.72 eV, where ε is −5.4 + 21i along b and 5.2 + 21i at 9° from a."]}, "run_times": {"this_property": ["r²SCAN+rVV10 single point with independent-particle optics (6 atoms, 363 k-points, 93 bands, k·p interpolation between the k-points): 2.5 min on 4 vCPUs (Intel Xeon)."]}}